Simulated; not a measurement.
{"series": "One layer on HfS₂, parallel, on a common lattice", "what_changes": "the upper layer", "about": "These values are gathered from the members' own records, and the series may have further members that aren't given here. A pair of members is compared in the methods that have both. The methods disagree on it if two put it in opposite orders, each by more than any stated margin, and it's otherwise too close to tell if one is within that margin. Signs are counted likewise. A percentage is null where the mean size is within the margin. Agreement between methods doesn't show that they're right.", "quantities": [{"quantity": "the size of the change in the potential's step between the two hollow stackings, in mV", "methods_and_checks": ["Plane-wave PAW DFT in VASP, for free-standing layers with static nuclei, each in its method's own structure. Any values in HSE06 or the RPA are instead single points on the r²SCAN+rVV10 structures. Each layer's type of structure is assumed, and it may never have been made in that form. r²SCAN+rVV10's steps are 10% off measured ones in bilayers and 20% in thicker stacks, for BN and dichalcogenides. It puts MoS₂'s above those of WS₂, MoSe₂ and WSe₂, where the one study of all four puts it lowest. Barriers, binding energies and gaps weren't checked against measurements, and the one wall's width that was is 51% too large. "], "members": [{"member": "CdI₂-type ZnCl₂", "r²SCAN+rVV10": 29.5, "LDA": 55.0, "HSE06-D3(BJ)": 23.0}, {"member": "GaSe-type AlS", "r²SCAN+rVV10": 46.3, "LDA": 79.5, "HSE06-D3(BJ)": 34.2}, {"member": "GaSe-type Ga₂SSe (Se–Ga–Ga–S from the bottom)", "r²SCAN+rVV10": 18.9, "LDA": 37.2, "HSE06-D3(BJ)": 8.6}, {"member": "GaSe-type Ga₂SSe (S–Ga–Ga–Se from the bottom)", "r²SCAN+rVV10": 7.5, "LDA": 5.3, "HSE06-D3(BJ)": 1.7}, {"member": "H-WTe₂", "note": "In r²SCAN+rVV10, optB86b-vdW, LDA and HSE06 a gap is under 0.15 eV, or closed. So small a gap is rough, since the k-mesh and the smearing can move it by a few hundredths of an eV or more. Its own record lists a doubt.", "HSE06-D3(BJ)": 58.7}, {"member": "HfSSe (Se–Hf–S from the bottom)", "r²SCAN+rVV10": 29.8, "LDA": 45.9, "HSE06-D3(BJ)": 29.9}, {"member": "HfSSe (S–Hf–Se from the bottom)", "r²SCAN+rVV10": 4.7, "LDA": 7.0, "HSE06-D3(BJ)": 4.1}, {"member": "MgCl₂", "r²SCAN+rVV10": 32.6, "LDA": 58.4, "HSE06-D3(BJ)": 26.1}, {"member": "PtSSe (Se–Pt–S from the bottom)", "r²SCAN+rVV10": 36.9, "LDA": 68.8, "HSE06-D3(BJ)": 48.4}, {"member": "PtSSe (S–Pt–Se from the bottom)", "r²SCAN+rVV10": 91.0, "LDA": 168.7, "HSE06-D3(BJ)": 91.7}, {"member": "PtSe₂", "r²SCAN+rVV10": 58.3, "LDA": 107.5, "HSE06-D3(BJ)": 68.4}, {"member": "PtS₂", "r²SCAN+rVV10": 68.0, "LDA": 129.2, "HSE06-D3(BJ)": 72.6}, {"member": "SnS₂", "r²SCAN+rVV10": 27.2, "LDA": 40.2, "HSE06-D3(BJ)": 18.8}]}, {"quantity": "the barrier to sliding out of the lower hollow, in meV per cell"}, {"quantity": "the binding energy, in meV/Å²"}, {"quantity": "the spacing in the lower hollow, in Å", "methods_and_checks": ["Plane-wave PAW DFT in VASP, for free-standing layers with static nuclei, each in its method's own structure. Any values in HSE06 or the RPA are instead single points on the r²SCAN+rVV10 structures. Each layer's type of structure is assumed, and it may never have been made in that form. r²SCAN+rVV10's steps are 10% off measured ones in bilayers and 20% in thicker stacks, for BN and dichalcogenides. It puts MoS₂'s above those of WS₂, MoSe₂ and WSe₂, where the one study of all four puts it lowest. Barriers, binding energies and gaps weren't checked against measurements, and the one wall's width that was is 51% too large. "], "members": [{"member": "CdI₂-type ZnCl₂", "r²SCAN+rVV10": 3.064, "LDA": 2.892}, {"member": "GaSe-type AlS", "r²SCAN+rVV10": 3.108, "LDA": 2.89}, {"member": "GaSe-type Ga₂SSe (Se–Ga–Ga–S from the bottom)", "r²SCAN+rVV10": 3.163, "LDA": 2.928}, {"member": "GaSe-type Ga₂SSe (S–Ga–Ga–Se from the bottom)", "r²SCAN+rVV10": 3.075, "LDA": 2.846}, {"member": "H-WTe₂", "note": "In r²SCAN+rVV10, optB86b-vdW, LDA and HSE06 a gap is under 0.15 eV, or closed. So small a gap is rough, since the k-mesh and the smearing can move it by a few hundredths of an eV or more. Its own record lists a doubt.", "r²SCAN+rVV10": 3.29, "LDA": 3.003}, {"member": "HfSSe (Se–Hf–S from the bottom)", "r²SCAN+rVV10": 3.08, "LDA": 2.828}, {"member": "HfSSe (S–Hf–Se from the bottom)", "r²SCAN+rVV10": 3.027, "LDA": 2.799}, {"member": "HfS₂", "r²SCAN+rVV10": 3.025, "LDA": 2.792}, {"member": "MgCl₂", "r²SCAN+rVV10": 3.099, "LDA": 2.923}, {"member": "PtSSe (Se–Pt–S from the bottom)", "r²SCAN+rVV10": 3.072, "LDA": 2.787}, {"member": "PtSSe (S–Pt–Se from the bottom)", "r²SCAN+rVV10": 2.918, "LDA": 2.636}, {"member": "PtSe₂", "r²SCAN+rVV10": 3.054, "LDA": 2.774}, {"member": "PtS₂", "r²SCAN+rVV10": 2.933, "LDA": 2.647}, {"member": "SnS₂", "r²SCAN+rVV10": 3.04, "LDA": 2.796}], "agreement": {"margin": 0.005, "all methods": {"on_each_member's_sign": {"agree": 14, "disagree": 0}, "on_each_pair's_order": {"agree": 74, "disagree": 9, "too_close_to_tell": 8}}, "LDA against r²SCAN+rVV10": {"on_each_member's_sign": {"agree": 14, "disagree": 0}, "on_each_pair's_order": {"agree": 74, "disagree": 9, "too_close_to_tell": 8}, "mean_difference": -0.243, "mean_absolute_difference_as_percent_of_the_mean_size": 7.9, "mean_absolute_difference_in_changes_between_members_as_percent_of_their_mean_size": 45.1}}}, {"quantity": "the gap in the hollow that is lower in r²SCAN+rVV10, in eV", "methods_and_checks": ["Plane-wave PAW DFT in VASP, for free-standing layers with static nuclei, each in its method's own structure. Any values in HSE06 or the RPA are instead single points on the r²SCAN+rVV10 structures. Each layer's type of structure is assumed, and it may never have been made in that form. r²SCAN+rVV10's steps are 10% off measured ones in bilayers and 20% in thicker stacks, for BN and dichalcogenides. It puts MoS₂'s above those of WS₂, MoSe₂ and WSe₂, where the one study of all four puts it lowest. Barriers, binding energies and gaps weren't checked against measurements, and the one wall's width that was is 51% too large. "], "members": [{"member": "CdI₂-type ZnCl₂", "r²SCAN+rVV10": 1.472, "LDA": 0.802, "HSE06": 1.942}, {"member": "GaSe-type AlS", "r²SCAN+rVV10": 1.183, "LDA": 0.851, "HSE06": 1.667}, {"member": "GaSe-type Ga₂SSe (Se–Ga–Ga–S from the bottom)", "r²SCAN+rVV10": 1.028, "LDA": 0.631, "HSE06": 1.469}, {"member": "GaSe-type Ga₂SSe (S–Ga–Ga–Se from the bottom)", "r²SCAN+rVV10": 1.193, "LDA": 0.755, "HSE06": 1.649}, {"member": "H-WTe₂", "note": "In r²SCAN+rVV10, optB86b-vdW, LDA and HSE06 a gap is under 0.15 eV, or closed. So small a gap is rough, since the k-mesh and the smearing can move it by a few hundredths of an eV or more. Its own record lists a doubt.", "r²SCAN+rVV10": -0.025, "LDA": -0.05, "HSE06": 0.127}, {"member": "HfSSe (Se–Hf–S from the bottom)", "r²SCAN+rVV10": 0.979, "LDA": 0.333, "HSE06": 1.374}, {"member": "HfSSe (S–Hf–Se from the bottom)", "r²SCAN+rVV10": 0.947, "LDA": 0.295, "HSE06": 1.352}, {"member": "HfS₂", "r²SCAN+rVV10": 1.55, "LDA": 0.877, "HSE06": 2.031}, {"member": "MgCl₂", "r²SCAN+rVV10": 1.597, "LDA": 0.956, "HSE06": 2.073}, {"member": "PtSSe (Se–Pt–S from the bottom)", "r²SCAN+rVV10": 0.78, "LDA": 0.389, "HSE06": 1.197}, {"member": "PtSSe (S–Pt–Se from the bottom)", "r²SCAN+rVV10": 1.129, "LDA": 0.504, "HSE06": 1.626}, {"member": "PtSe₂", "r²SCAN+rVV10": 0.768, "LDA": 0.305, "HSE06": 1.052}, {"member": "PtS₂", "r²SCAN+rVV10": 1.194, "LDA": 0.595, "HSE06": 1.71}, {"member": "SnS₂", "r²SCAN+rVV10": 1.538, "LDA": 0.945, "HSE06": 2.035}]}]}